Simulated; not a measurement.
{"formula": "Ta2VO6", "space_group": "P4_2/mnm", "property": "orbital make-up of the electronic states", "method": {"name": "r²SCAN+U (U = 1 eV on V), with Löwdin's projections of the states", "program": "our DFT code", "known_error": "In our tests on eleven compounds of Cr to Ni, VASP's U, which acts on other orbitals than our DFT code's, gave the d states 1 to 9 points more of the valence edge, in one made the lowest empty state another band's, and moved the d states' centre up by up to 0.4 eV and the anion's p down by up to 0.6 in the five where those were compared, while another choice of orbitals often changes a share by 10 to 60% of itself."}, "notes": ["Our DFT code projects the states on free atoms' orbitals, made orthogonal by Löwdin's method, and our own script averages over energy, so counts and shares are approximate.", "A shell's centre is the mean energy of the middle 80% of its filled states, over all its element's atoms, and its marks are the means around their 10% and 90% points. Its count includes its share of the bonds, so a formally empty shell has one too.", "What a shell has below the lowest energy that is counted, as in the 2s bands of N, O and F, is left out, so its count can be short.", "Energies are from the valence-band top, and states are counted down to −12 eV. A shell may have gaps between its marks, so its centre is a mean and needn't be a level. Weight in a distant band can pull a mark far out, and the centre too.", "The U lowers the filled states of the shell that it acts on and raises the empty ones, so these figures depend on its size.", "The shares of the highest filled and the lowest empty state are means over any states that are degenerate with them. Those within 0.3 eV can differ, since a flatter band nearby can outweigh that state.", "The rest of the states lies in shells that aren't named, such as most elements' outer s, or in no orbital, as between the atoms. Most metals' empty p shells aren't projected on, so their neighbours' counts and shares take in part of that weight.", "These states are calculated without spin–orbit coupling, which would split Ta 5d.", "The remaining notes are on the crystal's structure and ground state.", "In our tests on oxides, the gap in r²SCAN with a U missed measured ones by 0.5 eV on average, and was about as often too wide as too narrow.", "r²SCAN+U can choose the wrong magnetic order, or give one to a crystal that really has none."], "caution": "The crystal's structure or ground state is in some doubt; see the notes after the results.", "values": {"filled_shells": {"Ta 5d": {"electrons_per_atom": 2.3, "centre_eV": -6.6, "lower_mark_eV": -8.0, "upper_mark_eV": -3.9}, "V 3d": {"electrons_per_atom": 3.4, "centre_eV": -1.2, "lower_mark_eV": -5.9, "upper_mark_eV": -0.1}, "O 2p": {"electrons_per_atom": 4.9, "centre_eV": -5.32, "lower_mark_eV": -7.6, "upper_mark_eV": -3.5}}, "shares_within_0.3_eV_of_the_valence_band_top_percent": {"V 3d": 84, "O 2p": 9, "Ta 5d": 6, "the rest": 1}, "shares_within_0.3_eV_of_the_conduction_band_bottom_percent": {"Ta 5d": 87, "O 2p": 7, "V 3d": 5, "the rest": 1}, "shares_of_the_highest_filled_state_percent": {"V 3d": 84, "O 2p": 11, "Ta 5d": 4, "the rest": 1}, "shares_of_the_lowest_empty_state_percent": {"Ta 5d": 91, "O 2p": 4, "V 3d": 4, "the rest": 1}}, "structure": {"cell": {"a": 4.778, "c": 9.149}, "sites": [["Ta", "4e", 0, 0, 0.3306], ["V", "2a", 0, 0, 0], ["O", "4f", 0.313, 0.313, 0], ["O", "8j", 0.2951, 0.2951, 0.3233]], "relaxed_in": "r²SCAN+U (U = 1 eV on V)", "starting_structure": "a measured one from the Crystallography Open Database"}, "ground_state": {"method": "r²SCAN+U", "program": "our DFT code", "energy_above_hull_meV_per_atom": 0, "magnetic_order": "antiferromagnetic"}, "notes_on_the_results": {"notes": ["The remaining notes are on the crystal's structure and ground state.", "Its volume ends 5% larger than in the measured structure from which it began, which is beyond the usual error.", "The lowest calculated mixture of competing phases rests on the fitted energy of V, with which that metal's compounds are usually off by 0.1 eV for each of its atoms, and seldom by over 0.3. Alloys and other metal-rich compounds of V are left out in r²SCAN+U, and one of them might lower the mixture."]}, "run_times": {"this_property": ["Our DFT code, r²SCAN+U single point with density of states (36 atoms, 72 k-points, 432-point k-mesh for the density of states, spin-polarised): 7.7 min on 16 vCPUs (Intel Xeon)."]}}